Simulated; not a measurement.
{"property": "how strain changes a hop's barrier", "host": "fcc Rh", "formula": "Rh", "defect": "an interstitial C", "symbol": "C_i", "method": "Plane-wave PAW DFT, in a supercell of 108 sites with 4×4×4 k-points, Methfessel–Paxton smearing of 0.2 eV and the defect's own symmetry, at 0 K and without vibrations, dispersion or spin–orbit coupling. The starts are the lowest form and the highest saddle of the lowest path for long-range travel that a search with elastic bands had found in r²SCAN, without strain and with an older build. PBEsol relaxed the atoms to 0.005 eV/Å without strain, and to 0.01 at each strain of the series. The saddle, to twice those forces, came from a minimum-mode search on 2×2×2 k-points that tested its curvature and order once but not its ends, and was mostly followed by relaxations across that mode and our own Newton steps along it. r²SCAN and RPBE each moved the atoms again, without strain. Each method has its own lattice and elastic constants, and its cutoff's middle is 390 eV in PBEsol, 450 eV in r²SCAN and 390 eV in RPBE. Each relaxed cell was searched for lower electronic states of that symmetry. A strained one starts from the unstrained structure and magnetic order, so another form may come lower under strain. Dipoles come from the stress less the perfect supercell's, averaged over the defect's own symmetry.", "known_error": "This kind missed its check against measurements. The main methods missed five measured migration volumes, all small and four of them in metals, by 93% of their mean size on average, and one in its sign. PBEsol came within 15% on average of ten activation volumes of diffusion in Cu, Ag, Au and Al, but those are mostly the vacancy's formation. Five interstitials' anisotropies at rest in bcc metals came within 4% on average, though four were measured only as one range. No compound or saddle's anisotropy was checked. The k-mesh suits the barrier and the migration volume, in which its error mostly cancels, but is coarse for each state's own relaxation volume and dipole. ", "definitions": "Strain and stress are positive in tension. The conventional cell's a lies along x and its b in the plane of x and y, and tensors are listed as xx, yy, zz, yz, xz and xy. The elastic dipole is minus the formation energy's slope in the strain, with the atoms' chemical potentials fixed. The relaxation volume is that energy's slope in the pressure, where 1 Å³ is 6.24 meV/GPa. It's the crystal's change of volume at a fixed number of sites. An atom's listed neighbours are only its nearest, and may leave out bonds that are over about a tenth longer. The barrier is the saddle's energy over the lowest form's, which needn't lie beside it, and leaves out the defect's formation. The migration dipole is the saddle's less the mean over the lowest form's orientations, and a positive migration volume means that pressure raises the barrier. Under biaxial strain the crystal is a film on the named plane with a free face, and under uniaxial stress a bar along the named direction with free sides, both by linear elasticity. Slopes are for the printed orientation under each equivalent plane or direction. The series takes at each sign the one that lowers the energy most, as if the defect could turn, and does so for the form and the saddle separately, so it gives the easiest copy of this hop, which needn't be enough for long-range travel. The barrier's slopes hold only while a strain splits the lowest form's orientations by less than kT.", "notes": [], "host_crystal": {"space_group": "Fm-3m", "a_b_c_Å": {"PBEsol": [3.78, 3.78, 3.78], "r²SCAN": [3.8, 3.8, 3.8], "RPBE": [3.853, 3.853, 3.853]}, "volume_per_atom_Å3": {"PBEsol": 13.5, "r²SCAN": 13.72, "RPBE": 14.3}, "bulk_modulus_GPa": {"PBEsol": 296, "r²SCAN": 282, "RPBE": 239}, "elastic_constants_in_PBEsol_GPa": {"C11": 473, "C12": 208, "C44": 214}}, "lowest_form": {"structure_in_PBEsol": {"point_group_within_0.04_Å": "m-3m", "in_words": "One C lies between the sites, with 6 Rh at 1.99 Å.", "nearest_atoms_Å": ["C 0.00 0.00 0.00", "Rh -1.99 0.00 0.00", "Rh 0.00 1.99 0.00", "Rh 0.00 0.00 1.99", "Rh 0.00 0.00 -1.99", "Rh 0.00 -1.99 0.00", "Rh 1.99 0.00 0.00"]}, "Bader_charges_and_volumes_in_PBEsol": "C -0.54 e and 6.2 Å³", "elastic_dipole_eV": {"PBEsol": [14.5, 14.5, 14.5, 0.0, 0.0, 0.0], "r²SCAN": [14.3, 14.3, 14.3, 0.0, 0.0, 0.0], "RPBE": [12.2, 12.2, 12.2, 0.0, 0.0, 0.0]}, "relaxation_volume_Å3": {"PBEsol": 7.9, "r²SCAN": 8.1, "RPBE": 8.2}}, "saddle": {"structure_in_PBEsol": {"point_group_within_0.04_Å": "3m", "in_words": "One C lies between the sites, with 3 Rh at 1.81 Å, 1 Rh at 2.21 Å and 3 Rh at 2.62 Å.", "nearest_atoms_Å": ["C 0.00 0.00 0.00", "Rh -1.52 0.70 0.70", "Rh 0.70 0.70 -1.52", "Rh 0.70 -1.52 0.70", "Rh -1.28 -1.28 -1.28", "Rh 0.58 2.49 0.58", "Rh 0.58 0.58 2.49", "Rh 2.49 0.58 0.58"]}, "Bader_charges_and_volumes_in_PBEsol": "C -0.37 e and 6.6 Å³", "elastic_dipole_eV": {"PBEsol": [19.7, 19.7, 19.7, -5.7, -5.7, -5.7], "r²SCAN": [19.3, 19.3, 19.3, -5.3, -5.3, -5.3], "RPBE": [17.0, 17.0, 17.0, -4.8, -4.8, -4.8]}, "relaxation_volume_Å3": {"PBEsol": 10.6, "r²SCAN": 11.0, "RPBE": 11.4}}, "hop": {"largest_moves_between_its_ends": "C by (-0.9, -0.9, -0.9) Å", "barrier_eV": {"PBEsol": 1.83, "r²SCAN": 1.63, "RPBE": 1.56}, "migration_dipole_eV": {"PBEsol": [5.1, 5.1, 5.1, -5.7, -5.7, -5.7], "r²SCAN": [5.1, 5.1, 5.1, -5.3, -5.3, -5.3], "RPBE": [4.7, 4.7, 4.7, -4.8, -4.8, -4.8]}, "migration_volume_Å3": {"PBEsol": 2.8, "r²SCAN": 2.9, "RPBE": 3.2}, "slopes_of_the_barrier": {"meV_per_%_of_biaxial_strain": {"(1 1 1)": {"PBEsol": -250, "r²SCAN": -236, "RPBE": -216}, "(1 -1 -1), (1 1 -1), (1 -1 1)": {"PBEsol": -17, "r²SCAN": -19, "RPBE": -22}}, "meV_per_%_of_strain_under_uniaxial_stress": {"[1 0 0], [0 1 0], [0 0 1]": {"PBEsol": -20, "r²SCAN": -20, "RPBE": -19}}}, "classical_rates_with_an_assumed_prefactor_of_1e13_per_s": {"at_400_°C": {"log10_of_hops_per_s": {"PBEsol": -0.7, "r²SCAN": 0.8, "RPBE": 1.3}, "factor_at_1_GPa_of_pressure": {"PBEsol": 0.74, "r²SCAN": 0.73, "RPBE": 0.71}, "range_of_the_methods_in_decades": 2.0}}}, "agreement_of_the_methods": "Each of the defect's volumes and slopes has 3 methods. Of the 6 that aren't close to zero, they agree on every sign, and their range is a median 10% of the largest size.", "series_in_PBEsol": {"hydrostatic_pressure": {"volume_change_%": [-1.5, 0.0, 1.5], "pressure_GPa": [4.63, 0.0, -4.26], "lowest_form": {"mean_distance_from_C_to_its_6_nearest_Rh_Å": [1.979, 1.987, 1.995]}, "saddle": {"mean_distance_from_C_to_its_3_nearest_Rh_Å": [1.807, 1.814, 1.82]}, "barrier_eV": [1.908, 1.83, 1.754]}, "biaxial_strain_on_(1 1 1)_unless_another_is_named": {"strain_%": [-2.0, -1.0, 0.0, 1.0, 2.0], "stress_GPa": [-14.8, -6.96, 0.0, 6.14, 11.53], "volume_change_per_unit_strain": 1.47, "lowest_form": {"mean_distance_from_C_to_its_6_nearest_Rh_Å": [1.972, 1.979, 1.987, 1.995, 2.003]}, "saddle": {"plane": ["(1 -1 -1)", "(1 -1 -1)", null, "(1 1 1)", "(1 1 1)"], "mean_distance_from_C_to_its_3_nearest_Rh_Å": [1.809, 1.81, 1.814, 1.828, 1.842]}, "barrier_eV": [1.808, 1.834, 1.83, 1.593, 1.383]}, "uniaxial_stress_along_[1 0 0]_unless_another_is_named": {"strain_%": [-1.0, 0.0, 1.0], "stress_GPa": [-3.49, 0.0, 3.43], "volume_change_per_unit_strain": 0.39, "lowest_form": {"mean_distance_from_C_to_its_6_nearest_Rh_Å": [1.985, 1.987, 1.989]}, "saddle": {"mean_distance_from_C_to_its_3_nearest_Rh_Å": [1.812, 1.814, 1.815]}, "barrier_eV": [1.843, 1.83, 1.803]}}, "run_times": ["PBEsol relaxation and search for lower states of the perfect supercell, in the DFT code (108 atoms): 56 s on 32 vCPUs (AMD EPYC).", "PBEsol relaxation and search for lower states, in the DFT code (109 atoms): 188 s on 32 vCPUs (AMD EPYC).", "PBEsol relaxations and searches for lower states under strain of the perfect supercell, in the DFT code, 4 runs (108 atoms): 118 to 421 s each on 32 vCPUs (AMD EPYC).", "PBEsol relaxations and searches for lower states under strain, in the DFT code, 3 runs (109 atoms): 496 to 957 s each on 32 vCPUs (AMD EPYC).", "PBEsol saddle search, in the DFT code (109 atoms): 392 s on 32 vCPUs (AMD EPYC).", "PBEsol saddle search and search for lower states, in the DFT code (109 atoms): 392 s on 32 vCPUs (AMD EPYC).", "PBEsol saddle searches and searches for lower states under strain, in the DFT code, 3 runs (109 atoms): 888 to 1,875 s each on 32 vCPUs (AMD EPYC).", "r²SCAN relaxation and search for lower states of the perfect supercell, in the DFT code (108 atoms): 114 s on 32 vCPUs (AMD EPYC).", "r²SCAN relaxation and search for lower states, in the DFT code (109 atoms): 551 s on 32 vCPUs (AMD EPYC).", "r²SCAN saddle search and search for lower states, in the DFT code (109 atoms): 696 s on 32 vCPUs (AMD EPYC).", "RPBE relaxation and search for lower states of the perfect supercell, in the DFT code (108 atoms): 70 s on 32 vCPUs (AMD EPYC).", "RPBE relaxation and search for lower states, in the DFT code (109 atoms): 276 s on 32 vCPUs (Intel Xeon).", "RPBE saddle search and search for lower states, in the DFT code (109 atoms): 413 s on 32 vCPUs (AMD EPYC)."]}